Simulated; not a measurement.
{"formula": "C24H32Br6N4Pb", "space_group": "P-1", "property": "Bader charges", "method": {"name": "r²SCAN+rVV10, with Bader's analysis of the density", "program": "our DFT code", "known_error": "In our tests on over 100 crystals, our DFT code's and VASP's mean charges of an element differed by 0.01 e in the median, and by about 0.3 e at most, in perchlorates, where our DFT code's match a calculation with all the electrons."}, "notes": ["Sites are numbered by element in the order of the structure's list, and are given only where an element's atoms differ by 0.05 e or more.", "A Bader charge is not an oxidation state: in a salt it's usually smaller, and in an alloy it also counts how the atoms share the space.", "Our own script averages the atoms' charges, and gives any maximum of the density on a bond between two like atoms of a non-metal or metalloid to those atoms.", "The values leave out spin–orbit coupling.", "The remaining notes are on the crystal's structure and ground state.", "Without spin–orbit coupling, the gap in r²SCAN+rVV10 of a halide of Tl or Pb is typically about 10% too narrow."], "values": {"mean_charges_e": {"N": -1.13, "H": 0.2, "Pb": 1.17, "C": 0.05, "Br": -0.7}, "charges_of_unlike_sites_e": {"H1": 0.47, "H2": 0.47, "H3": 0.07, "H4": 0.08, "H5": 0.07, "H6": 0.07, "H7": 0.05, "H8": 0.48, "H9": 0.07, "H10": 0.06, "H11": 0.1, "H12": 0.47, "H13": 0.1, "H14": 0.49, "H15": 0.09, "H16": 0.11, "C1": -0.02, "C2": 0.0, "C3": -0.04, "C4": 0.21, "C5": -0.01, "C6": 0.0, "C7": -0.04, "C8": -0.04, "C9": -0.03, "C10": -0.02, "C11": 0.25, "C12": 0.28}, "mean_basin_volumes_Å3": {"N": 11.5, "H": 5.0, "Pb": 24.8, "C": 10.3, "Br": 39.9}}, "structure": {"cell": {"a": 7.968, "b": 8.463, "c": 12.274, "alpha": 80.58, "beta": 79.27, "gamma": 62.71}, "sites": [["N", "2i", 0.2219, 0.5546, 0.7556], ["N", "2i", 0.3828, 0.2501, 0.9517], ["H", "2i", 0.1328, 0.4954, 0.7921], ["H", "2i", 0.1684, 0.6734, 0.7913], ["H", "2i", 0.1603, 0.9364, 0.4375], ["H", "2i", 0.1733, 0.8593, 0.6426], ["H", "2i", 0.1796, 0.7171, 0.3212], ["H", "2i", 0.2375, 0.4132, 0.2991], ["H", "2i", 0.265, 0.2461, 0.7048], ["H", "2i", 0.2401, 0.2866, 0.9498], ["H", "2i", 0.3059, 0.1079, 0.3778], ["H", "2i", 0.3171, 0.0278, 0.583], ["H", "2i", 0.3568, 0.5078, 0.9504], ["H", "2i", 0.4653, 0.1364, 0.9107], ["H", "2i", 0.4094, 0.6578, 0.0872], ["H", "2i", 0.4089, 0.2175, 1.0339], ["H", "2i", 0.4827, 0.3232, 0.7341], ["H", "2i", 0.499, 0.5212, 0.7469], ["Pb", "1a", 0, 0, 0], ["C", "2i", 0.1807, 0.8046, 0.4743], ["C", "2i", 0.1888, 0.7616, 0.5895], ["C", "2i", 0.1935, 0.6814, 0.4093], ["C", "2i", 0.2119, 0.5955, 0.6353], ["C", "2i", 0.2235, 0.5075, 0.4551], ["C", "2i", 0.2335, 0.4606, 0.572], ["C", "2i", 0.247, 0.377, 0.3875], ["C", "2i", 0.2637, 0.2858, 0.6162], ["C", "2i", 0.2827, 0.2068, 0.4321], ["C", "2i", 0.2895, 0.1619, 0.5473], ["C", "2i", 0.4236, 0.4407, 0.7803], ["C", "2i", 0.4411, 0.3929, 0.9025], ["Br", "2i", 0.0592, 0.626, 0.1069], ["Br", "2i", 0.1965, 0.048, 0.1708], ["Br", "2i", 0.3592, 0.8592, 0.8409]], "relaxed_in": "r²SCAN+rVV10", "starting_structure": "a measured one from the Crystallography Open Database"}, "ground_state": {"method": "r²SCAN+rVV10", "program": "our DFT code", "energy_above_hull_meV_per_atom": 131, "magnetic_order": "none"}, "run_times": {"this_property": ["Our DFT code, r²SCAN+rVV10 single point with Bader charges (67 atoms, 75 k-points): 59 s on 16 vCPUs (Intel Xeon)."]}}